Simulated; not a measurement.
{"film": "amorphous SiO₂ with one OH group to six Si", "guest": "Cs", "charge": "+1", "method": "Plane-wave PAW DFT in our DFT code, at Γ, in fixed periodic cells with one added atom of the guest. Many starts were proposed by a learned potential, and r²SCAN found every structure here, with a cutoff of 330 eV, coarse grids and a held total spin. Energies are single points at those structures, with a free spin and the program's search for lower electronic states, in r²SCAN, r²SCAN+rVV10 and PBEsol at 570 eV, and in HSE06 and DD-PBE0 at 510 eV. (The cutoffs are smooth, and the program's warnings quote their upper ends, 10% higher.) Another method may prefer another site, spin or path than r²SCAN's. DD-PBE0 is PBE0 with 1/ε∞ of exact exchange, here 0.47. A full shell with a wide gap was tested for a magnetic state only in r²SCAN. There is no spin–orbit coupling, and no thermal or zero-point term. A cell's highest filled and lowest empty Kohn–Sham levels are given where they lie at the guest, shifted for its images, which can put them outside the gap.", "cells": "The film is modelled by 5 periodic cells, with no surface, which were chosen from 12 for a low energy and a wide gap. Each was built from chosen groups, with no dangling bond, by Wooten, Winer and Weaire's bond switching on our own rough springs, at a chosen 2.15 g/cm³, so its chemistry is assumed, and a deposited film has more defects. The learned potential PET-MAD-S 1.6 then relaxed each, with or without a brief anneal, and kept whichever of 60 or more local disturbances lowered it, and r²SCAN+rVV10 relaxed it to zero stress. This record uses 3 of them.", "check_against_measurements": "This film and charge haven't been checked. In the method's main check, which it missed, singly charged ions' barriers in SiO₂ and As₂Se₃ were about a quarter too low. Six looser comparisons were from 56% too low to 31% too high, and four disputed or doubtful measurements were missed by factors of 2 to 9.", "known_errors": "Cells' barriers scatter by a median 21% of their mean. A missed chain leaves a barrier too high, and a missed site too low. Searched twice as hard from another seed, 11 barriers under 2.8 eV moved by a mean of 7% (37% at worst). Higher ones are usually too high: 11 moved by a mean of 12% (39% at worst), mostly downwards. The RPA, at r²SCAN's structures, differed from 113 full shells' barriers by a mean of 4%, and VASP's r²SCAN from 14 barriers by 1%. In cells four times as large, 9 barriers at charge +1 moved by a mean of 1.4%, and 3 other saddles weren't found again. Real films have rarer and deeper traps, and other defects, than a few small cells do.", "film_alone": {"atoms_in_a_cell": {"Si": 36, "O": 75, "H": 6}, "density_g_per_cm3": 2.2, "r²SCAN_permittivity_at_Γ_as_a_median_of_three_cells": {"static": 3.94, "optical": 2.13}, "gap_at_Γ_eV": {"r²SCAN": 6.36, "r²SCAN+rVV10": 6.23, "PBEsol": 5.64, "HSE06": 7.5, "DD-PBE0": 10.59}}, "definitions": "A cell's barrier is the highest top on the lowest chain of hops found that takes the guest from its lowest site to a site at least 10 Å away, and counts from the lowest site. The search, in r²SCAN, pulled the guest from the low sites in many directions, ran elastic bands between some of them, converged the saddles that mattered, and relaxed to both sides of each. The other methods were run only at the first site and r²SCAN's one or two highest tops, so they can miss their own highest. It's that atom's own barrier, with no field and no other defect. The charge is the whole cell's, and the barrier has no correction for its images. The film's strain energy is that of its atoms as they stand, with the guest taken away, over the untouched film. Its lasting change compares the last site with the first, each emptied and relaxed. Two of the film's atoms count as bonded up to 0.33 Å over their covalent radii's sum, unless both are Si, Ge, B or P and they share two or more N, O or C neighbours. A bond is listed as broken or made only if their distance also changes by over 0.5 Å, and a metal's contacts with metals, Si or Ge aren't listed.", "this_charge's_mean_energy_over_the_stablest_at_mid-gap_eV": {"r²SCAN": 0.0, "HSE06": 0.0}, "methods_spread_percent_of_r²SCAN's": 13, "methods_agree_on_the_cells'_order": false, "rates": {"about": "log₁₀ of the rate a second of such a move, from each method's mean barrier, with an assumed prefactor of 10¹³ a second, no field, and the film and the charge unchanged. An error of 0.2 eV is 1.5 powers of ten at 400 °C.", "100 °C": {"r²SCAN": -15.2, "r²SCAN+rVV10": -14.4, "PBEsol": -12.3, "HSE06": -15.9, "DD-PBE0": -14.7, "r²SCAN's_slowest_and_fastest_cells": [-21.2, -3.7]}, "400 °C": {"r²SCAN": -2.6, "r²SCAN+rVV10": -2.2, "PBEsol": -1.0, "HSE06": -3.0, "DD-PBE0": -2.3, "r²SCAN's_slowest_and_fastest_cells": [-5.9, 3.7]}}, "by_cell": {"cell 1": {"search": "9 paths that a learned potential proposed, 205 pulls and 2 bands met 55 sites and 21 converged saddles, in 7,736 force calls, of which the last 3,661 gained little or nothing.", "r²SCAN": {"lowest_site": {"film's_bonds_changed": "none", "neighbours_Å": "O 3.17, O 3.28, O 3.35, O 3.40, O 3.45, O 3.52", "guest's_Bader_charge_e": 0.95, "cell's_moment_μB": 0, "film's_strain_energy_eV": 0.18, "atoms_within_3.6_Å_of_the_guest_xyz": "O -1.89 2.29 1.10; O 0.48 -2.13 2.45; O 1.01 0.84 -3.08; O -2.15 -1.40 -2.22; O 2.71 -0.74 2.00; O 2.41 -1.19 -2.26"}, "highest_top": {"distance_from_the_lowest_site_Å": 6.6, "film's_bonds_changed_since_then": "none", "neighbours_Å": "O 2.72, O 2.81, O 2.95, O 2.95, O 2.96, O 3.01, O 3.07, O 3.10, Si 3.11, O 3.33, O 3.55", "guest's_Bader_charge_e": 0.9, "cell's_moment_μB": 0, "film's_strain_energy_eV": 2.01}, "hops": [{"top_eV": 0.86, "neighbours_at_the_top_Å": "O 2.81, O 2.85, O 3.03, O 3.04, O 3.24, O 3.31", "next_site_eV": 0.61, "neighbours_there_Å": "O 2.90, O 2.96, O 2.99, O 3.00, O 3.00, O 3.12, O 3.29", "guest_moves_Å": 4.8, "film's_largest_move_Å": 1.0}, {"neighbours_at_the_top_Å": "O 2.72, O 2.81, O 2.95, O 2.95, O 2.96, O 3.01, O 3.07, O 3.10, Si 3.11, O 3.33, O 3.55", "next_site_eV": 0.19, "neighbours_there_Å": "O 2.94, O 3.00, O 3.06, O 3.09, O 3.15, O 3.21, O 3.23, O 3.38, O 3.54", "guest_moves_Å": 6.2, "film's_largest_move_Å": 1.1, "lesser_sites_passed": 2}, {"top_eV": 0.42, "neighbours_at_the_top_Å": "O 2.78, O 2.88, O 2.98, O 3.21, O 3.35, O 3.49", "next_site_eV": 0.0, "neighbours_there_Å": "O 3.17, O 3.28, O 3.35, O 3.40, O 3.45, O 3.52", "guest_moves_Å": 3.2, "film's_largest_move_Å": 0.8, "lesser_sites_passed": 1}], "film's_bonds_changed_at_the_end": "none", "lasting_change_in_the_film_eV": 0.0}}, "cell 2": {"search": "137 pulls and 5 bands met 42 sites and 12 converged saddles, in 4,876 force calls, of which the last 3,765 gained little or nothing.", "r²SCAN": {"lowest_site": {"film's_bonds_changed": "none", "neighbours_Å": "O 3.15, O 3.26, O 3.30, O 3.48, O 3.48", "guest's_Bader_charge_e": 0.95, "cell's_moment_μB": 0, "film's_strain_energy_eV": 0.21, "atoms_within_3.6_Å_of_the_guest_xyz": "O 1.74 -2.55 0.63; O 1.78 2.57 -0.95; O 1.62 0.10 -2.87; O -0.44 -1.56 -3.08; H 2.51 -2.16 1.09; O 0.49 2.28 2.59"}, "highest_top": {"distance_from_the_lowest_site_Å": 9.6, "film's_bonds_changed_since_then": "none", "neighbours_Å": "O 2.75, O 2.86, O 3.01, O 3.06, O 3.13, O 3.19, O 3.38", "guest's_Bader_charge_e": 0.92, "cell's_moment_μB": 0, "film's_strain_energy_eV": 0.47, "atoms_within_3.6_Å_of_the_guest_xyz": "O -2.07 -1.61 -0.84; O 2.84 -0.33 0.09; O 2.03 2.12 0.65; O -2.79 0.98 -0.76; O 1.95 0.25 2.44; O -1.34 2.88 0.29; Si 2.83 0.84 1.23; O -2.66 1.10 1.77; Si -2.73 2.06 0.47; Si -3.22 -0.52 -1.18; O -0.28 -3.40 -1.11"}, "hops": [{"top_eV": 1.12, "top_is": "a site with next to no barrier beside it", "neighbours_at_the_top_Å": "O 2.76, O 2.90, O 2.99, O 3.09, O 3.15, O 3.25, O 3.34, O 3.35, O 3.39", "next_site_eV": 0.53, "neighbours_there_Å": "O 3.09, O 3.12, O 3.12, O 3.12, O 3.37, O 3.45, O 3.47, O 3.55, O 3.63, O 3.66", "guest_moves_Å": 6.6, "film's_largest_move_Å": 2.6, "lesser_sites_passed": 1}, {"top_eV": 1.24, "neighbours_at_the_top_Å": "O 2.75, O 2.86, O 3.01, O 3.06, O 3.13, O 3.19, O 3.38", "next_site_eV": 0.41, "neighbours_there_Å": "O 3.19, O 3.29, O 3.41, O 3.43, O 3.45, O 3.54, O 3.57, O 3.59, O 3.67", "guest_moves_Å": 5.9, "film's_largest_move_Å": 2.7, "lesser_sites_passed": 2}], "film's_bonds_changed_at_the_end": "none", "lasting_change_in_the_film_eV": -0.03}}, "cell 3": {"search": "135 pulls and 2 bands met 37 sites and 11 converged saddles, in 6,325 force calls, of which the last 3,840 gained little or nothing.", "r²SCAN": {"lowest_site": {"film's_bonds_changed": "none", "neighbours_Å": "O 2.93, O 3.10, O 3.11, O 3.28, O 3.32, O 3.37, O 3.37, O 3.45, O 3.54, O 3.55, O 3.61", "guest's_Bader_charge_e": 0.92, "cell's_moment_μB": 0, "film's_strain_energy_eV": 0.33, "atoms_within_3.6_Å_of_the_guest_xyz": "O -1.59 -2.37 0.64; O 0.14 3.09 0.22; O 1.95 -0.75 2.30; H -1.01 -3.01 0.20; O -3.10 1.05 0.00; O 2.56 -1.93 -0.88; O -1.06 -1.72 -2.70; O 2.96 1.25 1.04; O 2.18 2.39 -1.22; O -2.59 0.33 -2.39; O -1.20 -1.34 3.06"}, "highest_top": {"distance_from_the_lowest_site_Å": 8.0, "film's_bonds_changed_since_then": "none", "neighbours_Å": "O 2.72, O 2.76, O 2.81, O 2.87, O 3.05, O 3.19, O 3.25, O 3.35", "guest's_Bader_charge_e": 0.9, "cell's_moment_μB": 0, "film's_strain_energy_eV": 1.45, "atoms_within_3.6_Å_of_the_guest_xyz": "O 1.65 0.85 -1.99; O 2.74 -0.26 0.15; O -2.62 -0.83 0.54; O -2.13 1.78 0.72; O 1.59 -2.13 1.50; Si -2.73 0.48 1.49; O -0.91 -2.83 1.17; O -1.72 0.24 2.75; Si 3.04 0.57 -1.21; O -0.46 3.22 -0.82; Si -2.43 -2.45 0.68; Si 3.02 -1.67 0.90"}, "hops": [{"top_eV": 1.09, "neighbours_at_the_top_Å": "O 2.70, O 2.81, O 2.96, O 3.15, O 3.26, O 3.54, O 3.56", "next_site_eV": 0.25, "neighbours_there_Å": "O 3.09, O 3.16, O 3.20, O 3.31, O 3.32, O 3.38, O 3.44, O 3.47, O 3.58, O 3.61, O 3.64", "guest_moves_Å": 6.5, "film's_largest_move_Å": 0.8, "lesser_sites_passed": 2}, {"top_eV": 2.53, "neighbours_at_the_top_Å": "O 2.72, O 2.76, O 2.81, O 2.87, O 3.05, O 3.19, O 3.25, O 3.35", "next_site_eV": 1.79, "neighbours_there_Å": "O 2.73, O 2.74, O 2.75, O 2.93, O 3.17, O 3.21, O 3.22, O 3.35, O 3.37", "guest_moves_Å": 5.2, "film's_largest_move_Å": 1.9}, {"top_eV": 2.06, "top_is": "the highest point of a pull or a band, as no saddle converged", "neighbours_at_the_top_Å": "O 2.65, O 2.81, O 2.88, O 2.95, O 2.99, O 3.05, O 3.17, O 3.30, O 3.49", "next_site_eV": 0.87, "neighbours_there_Å": "O 2.88, O 2.94, O 2.98, O 3.02, O 3.09, O 3.13, O 3.22, O 3.31", "guest_moves_Å": 3.3, "film's_largest_move_Å": 3.0}], "film's_bonds_changed_at_the_end": "none", "lasting_change_in_the_film_eV": 0.0}}}, "run_times": ["further relaxations at one charge, in r²SCAN at the searches' cutoff, in our DFT code, 3 runs (118 atoms): 41 to 54 s each on one H100.", "a stretch of the search for hops, in r²SCAN at the searches' cutoff, in our DFT code, 4 runs (118 atoms): 305 to 621 s each on one H100.", "searches for saddles and their ends with a learned potential, and not DFT, 2 runs (118 atoms): 87 to 191 s each on one shared H100.", "saddles from proposed paths, in r²SCAN at the searches' cutoff, in our DFT code (118 atoms): 142 s on one H100.", "single points in r²SCAN, with the search for lower states, in our DFT code, 8 runs (117 to 118 atoms): 71 to 373 s each on 8 vCPUs (AMD EPYC 9755).", "single points in r²SCAN, then r²SCAN+rVV10, then PBEsol, with the search for lower states, in our DFT code, 7 runs (118 atoms): 98 to 134 s each on 8 vCPUs (AMD EPYC 9755).", "single points in HSE06, then DD-PBE0, with the search for lower states, in our DFT code, 7 runs (118 atoms): 15 to 22 s each on one H100.", "relaxations of the film with the guest taken out, in r²SCAN at the searches' cutoff, in our DFT code, 3 runs (117 atoms): 119 to 293 s each on 4 vCPUs (AMD EPYC 9755)."]}